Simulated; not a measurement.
{"step": "I2* → 2 I*", "face": "D0₂₃-ZrAl₃(110)", "about": "Part of a network of reactions for the thermal atomic layer deposition of ZrAl3 on itself. The slab was cut from the crystal at rev-vdW-DF2's lattice (a = 4.007, c = 17.296 Å), and is 8.6 Å thick, with its lowest 57% of atoms held and Al outermost. In rev-vdW-DF2 it had the lowest surface energy of 26 endings of 5 low-index faces that aren't polar, each in its smallest cell, at chemical potentials midway between those of the film's equilibria with its two neighbouring solids. In rev-vdW-DF2's tests of this slab with Cl, CO and an adatom, a finer k-mesh than the energies' moved an energy of adsorption by up to 0.03 eV (1.9%), a wider cell (where the site was the same) by 0.01 eV (0.7%), and more held layers by 0.05 eV (3.6%), where the percentages are of those energies' mean size. The film is taken to be this form of the crystal, though it may grow in another, or be amorphous.", "method": "Plane-wave PAW DFT in our DFT code. rev-vdW-DF2 made the structures and vibrations, from starts that learned potentials proposed, and r²SCAN+rVV10, optB88-vdW and RPBE are single points on those structures. optB88-vdW is close kin to rev-vdW-DF2, so their agreement shows little, and RPBE has no dispersion, so it binds large fragments too weakly. A star marks what is adsorbed. Each fragment is alone in its cell on a clean face, where a film that grows is crowded and rough. Energies are electronic, with no zero-point energy unless they say so. The slab is Al66Zr18, with its lowest 48 atoms held, in a cell of 1.47 nm² by 27.5 Å, with a dipole correction. Its k-mesh is 2×2 shifted for structures and 3×3 shifted for energies, which are extrapolated from a Gaussian smearing of 0.2 eV. Each energy had a search for lower electronic states. rev-vdW-DF2's also tested for a magnet, and the other methods have spin only where it found one. Wavenumbers are with the slab held still, so by the reduced mass the stretch of a bond to one of its atoms is too low, by up to about half where that atom is much the lighter. Reactants and products are each at their lowest found, and apart, from runs that aren't among those timed here. Free molecules and solids were relaxed in rev-vdW-DF2 too, in cells and meshes of their own, and each method has one cutoff for them and the slab. Atoms count as bonded within 1.22 times the sum of their covalent radii plus 0.1 Å, and hollows of different stacking aren't told apart.", "search": "The learned potential PET-MAD began 18 scans and 40 guesses with the bonds half made, and refined the lowest, which it also tried at 24 other places. Another learned potential climbed from 32 copies of the lowest tops. DFT tried 3 of the lowest paths, and a lower one may exist. Moves between sites and conformers are taken to be faster than the step. One calculator jumped between all these structures, which is the likely cause of any warning on its trajectory's energy.", "known_errors": ["Against 15 barriers of small molecules on Ru, Rh, Ir and NiAl, derived from measurements (three are those of functionals that match molecular beams, one of them RPBE), the mean absolute error was 0.41 eV (46% of the mean size) in rev-vdW-DF2, 0.50 (55%) in r²SCAN+rVV10, 0.35 (39%) in optB88-vdW and 0.16 (18%) in RPBE. On average rev-vdW-DF2 put the 7 from the gas 0.56 eV (77%) too low, the 5 splittings on the surface 0.29 eV (31%) too low and the 3 recombinations 0.28 eV (22%) too high. In rev-vdW-DF2, 29 differences between them of over 0.2 eV (0.87 on average) were 58% off, and 86% had the right sign. So rev-vdW-DF2 missed our pass mark (0.2 eV and 25%, with differences under 50% off and 85% right in sign). RPBE met it. Trends between faces are barely tested. No measured case had a halogen, a precursor or a large ligand, or was on Mo or a silicide.", "A random 162 steps were searched again on PET-MAD alone, about three times as hard and from another seed. In rev-vdW-DF2 its top was over 0.1 eV lower (about 14% of a typical barrier) in 24, and that much higher in 11. Only 10 of the lower ones were converged saddles that lead to the products, and those were at most 0.5 eV lower.", "As a test of the program alone, VASP made r²SCAN+rVV10 single points on the same structures for 1099 steps of smaller fragments without spin. Its barriers differed from our DFT code's by a mean 0.004 eV (0.6% of their mean size), and by at most 0.03."], "outcome": "In DFT a rough band between a minimum of the reactants and one of the products showed no saddle above both, so the top is the highest minimum on it.", "top_above_the_reactants_eV": {"rev-vdW-DF2": 0.0, "r²SCAN+rVV10": 0.01, "optB88-vdW": 0.01, "RPBE": 0.01, "range": "0.01 eV, of values near zero (0.01 eV without RPBE)"}, "top_above_the_free_molecule_eV": {"rev-vdW-DF2": -1.54, "r²SCAN+rVV10": -1.58, "optB88-vdW": -1.58, "RPBE": -1.08, "range": "0.50 eV, 35% of their mean size (0.04 eV without RPBE)", "signs": "agree"}, "reaction_energy_eV": {"rev-vdW-DF2": -2.43, "r²SCAN+rVV10": -2.65, "optB88-vdW": -2.42, "RPBE": -2.28, "range": "0.37 eV, 15% of their mean size (0.23 eV without RPBE)", "signs": "agree"}, "rates": {"about": "By transition-state theory, at kT/h over the highest in free energy of the top and the two sides, with no tunnelling, diffusion or count of equivalent paths. Where two fragments meet, a constant is per site, and is to be multiplied by both coverages. The adsorbate's atoms vibrate harmonically on a rigid slab, with imaginary modes and those under 50 cm⁻¹ raised to that, which understates the entropy of what is loosely bound.", "°C": [200, 300, 400], "forward": {"rev-vdW-DF2_zero_point_change_to_the_top_eV": 0.0, "rev-vdW-DF2_prefactor_over_the_top_at_300_°C_per_s": "1.3e+13", "log10_rate_constant_per_s": {"rev-vdW-DF2": [13.0, 13.1, 13.1], "r²SCAN+rVV10": [13.0, 13.1, 13.1], "optB88-vdW": [13.0, 13.1, 13.1], "RPBE": [12.9, 13.0, 13.1], "range": [0.1, 0.1, 0.0], "range_without_RPBE": [0.0, 0.0, 0.0]}}, "backward": {"rev-vdW-DF2_zero_point_change_to_the_top_eV": 0.0, "rev-vdW-DF2_prefactor_over_the_top_at_300_°C_per_s": "1.6e+13", "log10_rate_constant_per_s": {"rev-vdW-DF2": [-12.7, -8.2, -4.9], "r²SCAN+rVV10": [-15.2, -10.2, -6.6], "optB88-vdW": [-12.7, -8.1, -4.9], "RPBE": [-11.3, -7.0, -3.9], "range": [3.9, 3.2, 2.7], "range_without_RPBE": [2.5, 2.1, 1.7]}}, "from_the_gas": {"about": "Of an ideal gas that is trapped at every collision, and then either leaves or takes this step, on 15 sites a nm².", "collisions_per_site_and_s_at_10_Pa": [5100.0, 4600.0, 4200.0], "log10_chance_per_collision": {"rev-vdW-DF2": [0.0, 0.0, 0.0], "r²SCAN+rVV10": [0.0, 0.0, 0.0], "optB88-vdW": [0.0, 0.0, 0.0], "RPBE": [0.0, 0.0, 0.0], "range": [0.0, 0.0, 0.0], "range_without_RPBE": [0.0, 0.0, 0.0]}}}, "in_rev-vdW-DF2": {"apart": {"I2*": "I to 2 Al", "I*": "I to 2 Al"}, "along_the_path": {"before": {"eV_against_the_top_on_the_structures_mesh": 0.0, "parting_I1–I2_Å": 3.1, "bonded": "I to 2 Al and 1 Zr"}, "top": {"eV_against_the_top_on_the_structures_mesh": 0.0, "parting_I1–I2_Å": 3.1, "bonded": "I to 2 Al and 1 Zr"}, "after": {"eV_against_the_top_on_the_structures_mesh": -2.01, "parting_I1–I2_Å": 4.41, "bonded": "I to 2 Al; I to 2 Al and 1 Zr"}}, "at_the_top": {"bonds_to_the_slab_Å": {"I2–Al(s)": [2.78, 2.79], "I2–Zr(s)": [3.53]}, "own_bonds_Å": {"I1–I2": 3.1}, "bader_charge_e": -0.94, "bader_charges_e": {"I1": -0.39, "I2": -0.54}, "work_function_eV": {"clean": 4.21, "with_it": 5.51}, "d_band_centre_of_the_bonded_atoms_when_clean_eV": 1.24, "largest_move_of_a_slab_atom_Å": 0.14, "wavenumbers_cm-1": "4i 3 47 64 71 119", "structure_Å": "I1 0.00 0.00 4.90; I2 -0.15 0.35 1.82; Zr(s) 0.78 -0.55 -1.46; Al(s) -1.92 -0.06 -0.28; Al(s) 0.24 2.14 -0.28"}}, "notes": ["No barrier was sought between the gas and its adsorbed state."], "run_times": ["a search for a fragment's poses with the learned potential PET-MAD (86 atoms): 198 s on 16 vCPUs (AMD EPYC).", "a search for a step's saddles with the learned potential PET-MAD (86 atoms): 565 s on 16 vCPUs (AMD EPYC).", "rev-vdW-DF2 search for a saddle and its ends in our DFT code, with the learned potential PET-MAD choosing the steps, 2 runs (86 atoms): 115 to 1,996 s each on 16 vCPUs (AMD EPYC, Intel Xeon).", "rev-vdW-DF2 relaxation of a slab in our DFT code (84 atoms): 34 s on 16 vCPUs (Intel Xeon).", "rev-vdW-DF2 single point on a slab in our DFT code, with a search for lower electronic states, 3 runs (84 to 86 atoms): 20 to 343 s each on 16 vCPUs (AMD EPYC).", "r²SCAN+rVV10 single point on a slab in our DFT code, with a search for lower electronic states, 2 runs (84 to 86 atoms): 112 to 180 s each on 16 vCPUs (AMD EPYC).", "optB88-vdW single point on a slab in our DFT code, with a search for lower electronic states, 2 runs (84 to 86 atoms): 31 to 71 s each on 16 vCPUs (AMD EPYC).", "RPBE single point on a slab in our DFT code, with a search for lower electronic states, 2 runs (84 to 86 atoms): 30 to 48 s each on 16 vCPUs (AMD EPYC, Intel Xeon).", "searches for saddles and their ends with a learned potential, and not DFT (86 atoms): 28 s on one shared H100.", "rev-vdW-DF2 force constants of an adsorbate by finite differences in our DFT code (86 atoms): 459 s on 16 vCPUs (Intel Xeon)."]}